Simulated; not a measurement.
{"formula": "NiSeO2", "space_group": "P1", "property": "band gap", "method": {"name": "HSE06, without phonons or spin–orbit coupling", "program": "dft", "known_error": "In our tests on 44 magnetic insulators of 3d metals, HSE06 missed the measured gap, mostly an edge of absorption, by 0.7 eV on average, and was usually too wide."}, "notes": ["Whether the gap is direct is judged in the zone of the magnetic cell, which is twice as large as the crystal's primitive cell and folds its bands.", "Excitations within a partly filled d shell can absorb light far below this gap.", "The remaining notes are on the crystal's structure and ground state.", "r²SCAN+U can choose the wrong magnetic order, or give one to a crystal that really has none."], "values": {"band_gap_eV": 2.77, "gap_type": "indirect", "least_direct_gap_eV": 2.81, "sizes_of_the_largest_moments_within_atomic_spheres_μB": {"Ni": 1.64}}, "structure": {"cell": {"a": 3.778, "b": 5.505, "c": 5.833, "alpha": 79.81, "beta": 80.79, "gamma": 85.1}, "sites": [["Ni", "1a", 0, 0, 0], ["Ni", "1a", 0.2577, 0.4126, 0.1699], ["Se", "1a", 0.4406, 0.9246, 0.2762], ["Se", "1a", 0.9565, 0.505, 0.7476], ["O", "1a", 0.1987, 0.6816, 0.8797], ["O", "1a", 0.2202, 0.2439, 0.7284], ["O", "1a", 0.2791, 0.6207, 0.4018], ["O", "1a", 0.7772, 0.3469, 0.0662]], "relaxed_in": "r²SCAN+U (U = 2.4 eV on Ni)", "starting_structure": "a calculated one from the Alexandria database"}, "ground_state": {"method": "r²SCAN+U", "program": "dft", "energy_above_hull_meV_per_atom": 327, "band_gap_eV": 1.9, "magnetic_order": "antiferromagnetic"}, "run_times": {"this_property": ["HSE06 single point with band energies (16 atoms, 36 k-points, bands at 9 k-points, spin-polarised): 68 s on 16 vCPUs (AMD EPYC)."]}}